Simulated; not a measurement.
{"material": "amorphous SiO₂/largely crystalline HfO₂ with an oxide layer of 75% Dy and 25% B", "family": "dipole layers between amorphous silica and largely crystalline hafnia", "design": {"dopant": "Dy", "codopant": "B", "share": 25}, "added_cations_1e14_per_cm2": {"B": 1.81, "Dy": 5.44}, "method": "Learned potentials made this structure. NEP89 quenched the two films, and PET-MAD relaxed them, and then, with every mass set to 25 u, melted the middle of the stack at 5000 K, held it at 3200 K for 4.5 ps, cooled it to 1400 K in 9 ps and then to 100 K, and relaxed it. r²SCAN in our DFT code at 500 eV (PAW, Γ point, dipole correction) then relaxed it for up to 12 steps, towards 0.12 eV/Å. Atoms tagged 0 stayed where the potentials put them, and those tagged 2 moved as one body. The undoped stacks' and crystalline oxides' values were calculated beforehand in our DFT code, with the same PAW files. A threshold shift is the vacuum step of a blank, which is the same stack with a layer of HfO₂, less this stack's. The learned potential is poor for open 4f shells, so it melted Y in place of Dy, and only the DFT relaxation tells the two apart. There Dy is trivalent, with its 4f electrons held in the core, so their levels are left out of the gap.", "check_against_measurements": "This method missed its check: for six elements, differences between mean shifts were 0.32 V off, where 0.25 was allowed and predicting no change gives 0.44. That supports a large change's direction, and not its size. The other quantities are unchecked. No measured shift was compared for B. Measured with Dy alone, in other stacks: about −0.25 V from a 1 nm cap, of which an unknown share reached the interface (Van Elshocht et al., Journal of Vacuum Science and Technology B 27, 209, 2009).", "limits": "There is no silicon channel, gate metal or fixed charge, and the layer was put at the interface by hand. The potentials have no explicit long-range electrostatics. PET-MAD's energies favour large dipoles more than r²SCAN's do, so it probably exaggerates differences between layers. The slab's free faces can set its gap. The melt's height is fixed by an assumed volume for each oxide, which the added thickness mostly repeats.", "note": "This is one small glass. Its step scatters from glass to glass by 0.6 to 1.2 V, depending on the layer, so only the mean of many is a prediction. A state's shares are as our DFT code divides it among the atoms, and another division would give other shares.", "caution": "Some of these results are doubtful; see the notes after them.", "zero_of_the_shifts": "The blank only adds HfO₂ to HfO₂, which should shift nothing, yet its vacuum step lies 0.26 ± 0.05 V from that of the stack with no layer, for an unknown cause. So the zero of these shifts is unsure by about that much, and those from the blank were mostly more negative than the measured ones. This layer's mean shift is negative from the blank and positive from the stack with no layer, so the calculation doesn't show which way it moves a threshold.", "threshold_shift_of_all_cells_V": {"mean": -0.259, "standard_error": 0.069, "cells": 128, "mean_from_the_stack_with_no_layer": 0.006}, "r2SCAN": {"vacuum_step_hafnia_less_silica_eV": -2.488, "slab_gap_eV": 3.238, "highest_filled_state_shares": {"O": 0.95, "Si": 0.03, "Hf": 0.01, "Dy": 0.01, "B": 0.0}, "lowest_empty_state_shares": {"O": 0.39, "Si": 0.0, "Hf": 0.61, "Dy": 0.0, "B": 0.0}, "threshold_shift_V": 0.903, "largest_force_left_eV_per_angstrom": 0.102, "dopants": {"B": {"effective_coordination_number": 2.98, "oxygen_bond_angstrom": 1.374, "share_of_its_oxygens_on_Si": 0.33, "share_of_its_oxygens_on_Hf": 0.5}, "Dy": {"effective_coordination_number": 4.76, "oxygen_bond_angstrom": 2.237, "share_of_its_oxygens_on_Si": 0.57, "share_of_its_oxygens_on_Hf": 0.5}}, "Si_O_Si_bridges": 38, "oxygens_on_one_Si": 20, "O_O_bonds": 0}, "structure_from_the_learned_potentials": {"cell_angstrom": [10.5, 10.5, 29.0], "elements": "O O Si O O O O Si O O O Si O O O Si O Si Si O O O O O O O Si O Si Si O O O Si O O Si O Si O Si O O O O Si O O Si O Si O O O O Si O O Si O O Si Si O O Si Si O Si Si O O O Hf O Hf O Hf Hf Hf Hf Hf O O O O O Hf O O O O O O O Hf O Hf O Hf O Hf O O Hf O Hf O Hf O O O Hf O O O O Hf O O O O O Hf O Hf Hf O O O Hf O Hf O O O O Hf O Hf O O O O Dy Dy O Dy O O O Dy O O Dy O O B O Dy O B O O", "tags": "01110110011110011111010011011001010100000110011000001100011110110000110111122212122222121112121122212221112212111122212212121121121111112222212111111111111111111111", "positions_angstrom": [[8.967, 6.445, 8.343], [2.062, 10.099, 12.428], [0.437, 2.641, 15.385], [5.062, 6.901, 9.768], [9.405, 0.626, 8.23], [0.822, 5.346, 12.216], [9.028, 5.732, 12.831], [9.169, 3.607, 6.475], [5.308, 5.463, 5.516], [3.467, 1.694, 11.407], [0.811, 8.129, 11.351], [7.948, 8.629, 14.425], [6.069, 5.325, 11.528], [7.286, 8.563, 8.107], [1.901, 3.538, 7.756], [1.553, 9.482, 10.972], [8.483, 0.539, 10.722], [2.016, 4.311, 9.178], [9.553, 10.475, 9.703], [2.762, 9.503, 9.881], [4.008, 9.13, 7.596], [3.627, 4.735, 9.346], [6.119, 5.39, 7.948], [0.86, 5.498, 9.017], [4.284, 9.431, 13.669], [5.902, 2.585, 11.291], [3.455, 10.267, 8.592], [9.768, 3.044, 12.186], [2.63, 9.332, 13.797], [6.698, 5.622, 6.397], [3.082, 10.198, 5.434], [0.532, 0.204, 10.471], [2.336, 0.606, 7.768], [5.57, 9.367, 12.672], [7.866, 4.524, 6.049], [1.532, 3.368, 10.341], [9.377, 0.523, 6.603], [7.292, 7.122, 6.041], [1.704, 3.716, 6.154], [3.676, 7.601, 5.301], [1.979, 0.696, 6.173], [1.996, 7.828, 13.864], [6.921, 9.674, 13.571], [3.804, 6.419, 7.48], [4.608, 0.813, 9.114], [4.432, 4.445, 14.962], [5.659, 7.9, 12.051], [8.884, 2.026, 6.15], [8.414, 7.812, 9.018], [9.402, 3.874, 8.06], [4.685, 5.792, 8.672], [0.396, 0.261, 6.025], [10.488, 6.253, 15.008], [1.24, 2.313, 14.09], [2.661, 4.949, 5.591], [9.754, 5.168, 8.964], [0.123, 4.007, 5.792], [9.225, 4.864, 10.439], [5.922, 3.937, 12.339], [0.276, 6.829, 19.436], [7.606, 7.328, 10.378], [7.172, 8.71, 6.473], [9.882, 4.653, 11.907], [5.581, 0.058, 11.557], [8.358, 9.813, 6.104], [4.127, 9.036, 5.98], [3.829, 6.07, 5.898], [2.122, 2.226, 5.597], [6.166, 6.848, 10.94], [4.825, 1.299, 10.756], [5.762, 9.239, 5.807], [9.544, 8.867, 9.416], [5.801, 4.708, 17.896], [7.423, 2.97, 18.459], [7.231, 3.678, 13.242], [3.948, 9.411, 22.165], [0.446, 5.53, 23.645], [2.195, 1.575, 23.268], [1.954, 0.467, 19.622], [7.443, 4.167, 22.175], [5.641, 5.928, 19.655], [2.196, 6.827, 23.273], [9.186, 5.578, 21.693], [7.448, 7.975, 23.699], [9.184, 0.327, 21.681], [0.446, 7.973, 23.695], [4.134, 4.376, 19.965], [0.446, 4.164, 22.17], [7.417, 9.572, 19.952], [0.97, 3.922, 16.278], [3.229, 5.497, 14.973], [5.699, 8.297, 21.884], [2.336, 4.886, 17.976], [2.195, 5.576, 21.689], [7.32, 7.178, 14.468], [0.267, 7.126, 13.041], [7.443, 2.722, 23.697], [7.445, 9.413, 22.165], [9.192, 3.051, 21.881], [1.639, 5.916, 15.998], [9.195, 8.297, 21.881], [0.445, 9.412, 22.166], [7.44, 0.28, 23.639], [0.64, 4.345, 19.989], [7.673, 8.276, 17.921], [2.184, 10.075, 15.128], [9.191, 1.577, 23.267], [5.694, 3.051, 21.883], [0.675, 3.21, 18.244], [5.697, 5.579, 21.691], [9.224, 3.945, 18.238], [8.577, 6.539, 17.498], [9.068, 5.76, 19.347], [2.522, 2.25, 18.695], [3.947, 0.277, 23.638], [2.197, 3.048, 21.878], [0.446, 2.72, 23.69], [9.134, 0.263, 19.519], [5.693, 0.328, 21.679], [3.946, 7.972, 23.695], [5.45, 2.004, 18.341], [2.196, 8.298, 21.881], [7.479, 1.718, 20.053], [5.697, 6.826, 23.277], [8.018, 1.032, 17.833], [3.976, 3.427, 18.1], [5.694, 1.573, 23.268], [5.663, 6.97, 17.431], [3.851, 7.017, 19.544], [0.438, 0.28, 23.638], [5.89, 0.386, 19.579], [0.154, 1.612, 19.35], [1.997, 5.986, 19.647], [7.325, 4.456, 19.98], [2.015, 7.549, 17.041], [0.435, 9.746, 20.136], [7.442, 5.53, 23.655], [9.194, 6.828, 23.277], [3.942, 2.72, 23.697], [3.946, 4.164, 22.172], [2.193, 0.325, 21.685], [5.755, 5.315, 15.59], [3.946, 5.53, 23.647], [2.184, 10.021, 17.945], [3.799, 8.554, 17.957], [0.648, 9.656, 16.51], [9.378, 3.244, 15.109], [6.651, 0.596, 16.238], [5.798, 9.682, 17.846], [0.325, 1.552, 16.604], [3.964, 10.042, 19.927], [8.28, 5.362, 14.787], [9.484, 8.672, 13.91], [4.152, 3.307, 16.089], [8.0, 1.735, 12.38], [8.049, 1.332, 14.647], [9.372, 9.284, 18.097], [8.243, 2.49, 15.331], [7.31, 2.917, 16.247], [1.449, 2.05, 11.94], [4.703, 3.966, 13.437], [5.764, 5.721, 16.896], [7.761, 9.207, 15.98], [7.36, 7.005, 19.635]]}, "structure_after_r2SCAN": {"cell_angstrom": [10.5, 10.5, 29.0], "elements": "O O Si O O O O Si O O O Si O O O Si O Si Si O O O O O O O Si O Si Si O O O Si O O Si O Si O Si O O O O Si O O Si O Si O O O O Si O O Si O O Si Si O O Si Si O Si Si O O O Hf O Hf O Hf Hf Hf Hf Hf O O O O O Hf O O O O O O O Hf O Hf O Hf O Hf O O Hf O Hf O Hf O O O Hf O O O O Hf O O O O O Hf O Hf Hf O O O Hf O Hf O O O O Hf O Hf O O O O Dy Dy O Dy O O O Dy O O Dy O O B O Dy O B O O", "tags": "01110110011110011111010011011001010100000110011000001100011110110000110111122212122222121112121122212221112212111122212212121121121111112222212111111111111111111111", "positions_angstrom": [[8.967, 6.445, 8.343], [2.058, 10.03, 12.376], [0.445, 2.532, 15.214], [5.073, 6.932, 9.733], [9.405, 0.626, 8.23], [0.845, 5.271, 12.218], [9.058, 5.672, 12.812], [9.169, 3.607, 6.475], [5.308, 5.463, 5.516], [3.507, 1.678, 11.424], [0.837, 8.045, 11.282], [7.962, 8.59, 14.284], [6.131, 5.292, 11.395], [7.286, 8.563, 8.107], [1.901, 3.538, 7.756], [1.565, 9.409, 10.922], [8.497, 0.4, 10.705], [2.019, 4.32, 9.168], [9.575, 10.416, 9.661], [2.788, 9.47, 9.864], [4.008, 9.13, 7.596], [3.624, 4.749, 9.357], [6.119, 5.39, 7.948], [0.86, 5.498, 9.017], [4.291, 9.362, 13.596], [5.948, 2.553, 11.178], [3.455, 10.267, 8.592], [9.772, 2.973, 12.107], [2.649, 9.289, 13.735], [6.698, 5.622, 6.397], [3.082, 10.198, 5.434], [0.553, 0.14, 10.422], [2.336, 0.606, 7.768], [5.571, 9.332, 12.601], [7.866, 4.524, 6.049], [1.532, 3.365, 10.319], [9.377, 0.523, 6.603], [7.292, 7.122, 6.041], [1.704, 3.716, 6.154], [3.676, 7.601, 5.301], [1.979, 0.696, 6.173], [1.968, 7.804, 13.856], [6.911, 9.658, 13.507], [3.804, 6.419, 7.48], [4.608, 0.813, 9.114], [4.451, 4.423, 14.751], [5.671, 7.852, 12.028], [8.884, 2.026, 6.15], [8.414, 7.812, 9.018], [9.402, 3.874, 8.06], [4.685, 5.792, 8.672], [0.396, 0.261, 6.025], [10.49, 6.25, 14.966], [1.253, 2.156, 13.944], [2.661, 4.949, 5.591], [9.754, 5.168, 8.964], [0.123, 4.007, 5.792], [9.229, 4.854, 10.436], [5.963, 3.914, 12.208], [0.242, 6.738, 19.179], [7.635, 7.357, 10.391], [7.172, 8.71, 6.473], [9.903, 4.587, 11.883], [5.59, 0.03, 11.508], [8.358, 9.813, 6.104], [4.127, 9.036, 5.98], [3.829, 6.07, 5.898], [2.122, 2.226, 5.597], [6.188, 6.838, 10.889], [4.839, 1.285, 10.724], [5.762, 9.239, 5.807], [9.604, 8.822, 9.348], [5.792, 4.662, 17.67], [7.436, 2.898, 18.225], [7.235, 3.645, 13.153], [3.963, 9.342, 21.904], [0.462, 5.461, 23.384], [2.21, 1.506, 23.007], [1.962, 0.402, 19.372], [7.458, 4.098, 21.914], [5.63, 5.88, 19.416], [2.211, 6.758, 23.012], [9.201, 5.508, 21.432], [7.463, 7.906, 23.439], [9.199, 0.258, 21.421], [0.461, 7.904, 23.435], [4.147, 4.311, 19.723], [0.461, 4.095, 21.909], [7.428, 9.497, 19.702], [1.033, 3.816, 16.067], [3.264, 5.491, 14.778], [5.714, 8.228, 21.623], [2.371, 4.816, 17.745], [2.21, 5.507, 21.429], [7.336, 7.147, 14.352], [0.272, 7.073, 12.96], [7.458, 2.653, 23.437], [7.46, 9.344, 21.904], [9.207, 2.982, 21.62], [1.682, 5.83, 15.84], [9.21, 8.228, 21.62], [0.46, 9.343, 21.906], [7.455, 0.211, 23.378], [0.682, 4.276, 19.749], [7.658, 8.232, 17.708], [2.272, 10.05, 15.073], [9.206, 1.507, 23.006], [5.709, 2.981, 21.623], [0.684, 3.122, 18.027], [5.712, 5.51, 21.43], [9.238, 3.877, 18.002], [8.488, 6.438, 17.229], [9.038, 5.686, 19.087], [2.539, 2.168, 18.448], [3.962, 0.208, 23.377], [2.212, 2.978, 21.618], [0.461, 2.651, 23.43], [9.156, 0.189, 19.267], [5.708, 0.258, 21.419], [3.961, 7.903, 23.434], [5.461, 1.936, 18.094], [2.211, 8.228, 21.62], [7.494, 1.648, 19.821], [5.712, 6.757, 23.017], [8.009, 0.948, 17.606], [3.988, 3.357, 17.863], [5.709, 1.504, 23.007], [5.637, 6.925, 17.21], [3.858, 6.97, 19.332], [0.453, 0.211, 23.377], [5.913, 0.325, 19.321], [0.166, 1.543, 19.143], [1.996, 5.945, 19.377], [7.328, 4.382, 19.735], [2.025, 7.415, 16.972], [0.449, 9.671, 19.89], [7.458, 5.461, 23.394], [9.21, 6.758, 23.016], [3.958, 2.65, 23.436], [3.961, 4.095, 21.911], [2.208, 0.256, 21.424], [5.776, 5.276, 15.376], [3.961, 5.46, 23.386], [2.154, 9.915, 17.738], [3.814, 8.508, 17.742], [0.643, 9.483, 16.301], [9.414, 3.203, 14.96], [6.648, 0.546, 15.988], [5.826, 9.615, 17.604], [0.293, 1.457, 16.438], [3.986, 9.965, 19.67], [8.315, 5.348, 14.781], [9.493, 8.638, 13.762], [4.169, 3.274, 15.862], [7.997, 1.709, 12.257], [8.106, 1.287, 14.479], [9.384, 9.175, 17.896], [8.277, 2.454, 15.151], [7.326, 2.871, 16.052], [1.444, 1.941, 11.812], [4.695, 3.938, 13.236], [5.757, 5.678, 16.68], [7.819, 9.189, 15.821], [7.362, 6.936, 19.412]]}, "notes_on_the_results": {"known_limit": "Where our DFT code holds a lanthanide's 4f shell in the core, it uses pslibrary's PAW files with an added f projector. That projector was set by agreement with VASP, so a repeat in VASP isn't wholly independent. "}, "run_times": ["melt and quench of 2 cells with the learned potential PET-MAD, 64 runs (164 atoms): 3,274 to 5,510 s each on 4 vCPUs (AMD EPYC).", "r²SCAN relaxation in our DFT code, 128 runs (164 atoms): 138 to 979 s each on 16 vCPUs (AMD EPYC, Intel Xeon).", "HSE06 single point in our DFT code, 4 runs (164 atoms): 504 to 807 s each on 16 vCPUs (AMD EPYC)."]}